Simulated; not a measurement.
{"formula": "CuPtSnS4", "space_group": "Imma", "property": "relaxed structure and formation energy", "method": {"name": "r²SCAN", "program": "dft", "known_error": "On compounds other than oxides and halides in our tests, it missed measured formation enthalpies by 0.06 eV per atom and volumes by 1.6% on average. Its competing phases and elements may have used any of our builds. Put on one zero, their energies agreed within 0.13 meV per atom in nine of ten, but about one magnetic run in fifty ended in another state."}, "notes": ["A learned potential took the relaxation's first steps, and DFT finished it. No distortion of lower symmetry was looked for, except any that an order of spins or orbitals brings, so the crystal may be unstable against one.", "The values with spin–orbit coupling rest on a further run, with no atom moved. All the others leave it out.", "The hull is built from a list of measured and predicted phases of these elements, in the same method. Most of those were relaxed by a learned potential and then loosely by DFT, which in a few left the potential's cell as it was.", "In our tests the cohesive energies of 22 transition metals missed by 0.4 eV per atom on average, and a compound carries its elements' errors in proportion.", "The states at the Fermi level are averaged over about 0.1 eV.", "A label such as S1 counts that element's sites, in the structure's order.", "The formation energy is relative to fcc Cu, fcc Pt, grey Sn and orthorhombic S₈.", "Our list of phases has no other structure of this formula, so none was compared."], "values": {"formation_energy_eV_per_atom": -0.425, "energy_above_hull_meV_per_atom": 64, "cohesive_energy_eV_per_atom": 3.95, "band_gap_eV": 0.0, "states_at_fermi_level_per_eV_per_atom": 0.35, "unenhanced_sommerfeld_coefficient_mJ_per_K2_per_mol_of_atoms": 0.82, "density_g_per_cm3": 6.25, "volume_Å3_per_atom": 19.18, "magnetic_order": "none", "formation_energy_with_spin_orbit_eV_per_atom": -0.419, "band_gap_with_spin_orbit_eV": 0.0, "states_at_fermi_level_with_spin_orbit_per_eV_per_atom": 0.37, "dimensions_of_bonding": 3, "is_polar": false, "nearest_neighbours_Å": {"Cu–S": 2.29, "Pt–S": 2.41, "Sn–S": 2.54}, "neighbours": {"Cu": "4 S (2 at 2.29 and 2 at 2.33 Å) [CuS₄ tetrahedron, angles 104 to 119°]", "Pt": "6 S (2 at 2.41 and 4 at 2.48 Å) [PtS₆ octahedron, angles 85 to 95°]", "Sn": "6 S (2 at 2.54 and 4 at 2.58 Å) [SnS₆ octahedron, angles 85 to 95°]", "S1": "1 Cu at 2.33 Å, 1 Pt at 2.41 Å and 2 Sn at 2.58 Å", "S2": "1 Cu at 2.29 Å, 2 Pt at 2.48 Å and 1 Sn at 2.54 Å"}, "shortest_distances_of_other_pairs_Å": {"Pt–Sn": 3.6, "Sn–Sn": 3.65, "Pt–Pt": 3.66}, "lowest_mixture_of_other_formulas": [{"formula": "PtSn2S6", "space_group": "P-31m", "share_of_atoms": 0.429, "formation_energy_eV_per_atom": -0.511, "structure_is_from": "our own calculations"}, {"formula": "Cu3SnS4", "space_group": "I-42m", "share_of_atoms": 0.381, "formation_energy_eV_per_atom": -0.435, "structure_is_from": "Alexandria"}, {"formula": "PtS", "space_group": "P4_2/mmc", "share_of_atoms": 0.191, "formation_energy_eV_per_atom": -0.546, "structure_is_from": "the Materials Project"}], "energy_above_that_mixture_meV_per_atom": 64}, "structure": {"cell": {"a": 7.292, "b": 7.324, "c": 10.054}, "sites": [["Cu", "4e", 0, 0.25, 0.6174], ["Pt", "4a", 0, 0, 0], ["Sn", "4c", 0.25, 0.25, 0.25], ["S", "8h", 0, 0.0012, 0.2397], ["S", "8i", 0.2288, 0.25, 0.9983]], "relaxed_in": "r²SCAN", "before_relaxation": {"source": "a calculated one from the Alexandria database", "space_group": "Imma", "cell": {"a": 7.343, "b": 7.408, "c": 10.143}, "sites": [["Cu", "4e", 0, 0.25, 0.6188], ["Pt", "4a", 0, 0, 0], ["Sn", "4c", 0.25, 0.25, 0.25], ["S", "8h", 0, 0.0008, 0.2391], ["S", "8i", 0.2265, 0.25, 0.9976]]}}, "notes_on_the_results": {"notes": ["Through its 4 S, Cu shares corners with 6 Pt and 6 Sn. Through its 6 S, Pt shares edges with 2 Pt and 4 Sn, and corners with 6 Cu. Through its 6 S, Sn shares edges with 4 Pt and 2 Sn, and corners with 6 Cu.", "No lower state came from starting with parallel or opposed spins. The first, coarse run had moments, which died in the relaxation."]}, "run_times": {"relaxation_and_ground_state": ["The learned potential PET-MAD, first guess at the structure, which DFT may not use (14 atoms): 17 s on 4 vCPUs (AMD EPYC).", "r²SCAN single point, 6 runs (14 atoms): from 12 s (5×5×5 k-mesh, light settings) to 31 s (5×5×5 k-mesh, spin-polarised, light settings) on 4 vCPUs (AMD EPYC), summing to 1.9 min.", "r²SCAN single point, 6 runs: from 11 s (14 atoms, 5×5×5 k-mesh, spin-polarised, light settings) to 49 s (28 atoms, 64 k-points, spin-polarised, light settings) on 16 vCPUs (AMD EPYC), summing to 2.3 min.", "r²SCAN relaxation, 3 runs (14 atoms): from 14 s (7×7×7 k-mesh, 4 steps) to 16 s (144 k-points, spin-polarised, 6 steps) on 16 vCPUs (AMD EPYC), summing to 45 s.", "r²SCAN single point with band energies (14 atoms, 192 k-points, bands at 153 k-points): 18 s on 16 vCPUs (AMD EPYC).", "r²SCAN single point with density of states (14 atoms, 4×4×4 k-mesh, 8×8×8 k-mesh for the density of states): 10 s on 16 vCPUs (AMD EPYC).", "r²SCAN+SOC single point with density of states (14 atoms, 4×4×4 k-mesh, 8×8×8 k-mesh for the density of states): 31 s on 16 vCPUs (AMD EPYC).", "Together these used 73 vCPU-minutes."]}}